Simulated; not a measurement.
{"formula": "Ni12Al3Ge", "space_group": "P4/mmm", "property": "electric field gradients and quadrupole couplings", "method": {"name": "r²SCAN", "program": "our DFT code", "known_error": "In our tests on 74 crystals, none a known magnet or with a U, 83 quadrupole couplings lay typically 10% from the measured ones, but small ones can be far off, and in four salts with nearly degenerate d orbitals Fe's Mössbauer splittings were mostly 1.6 to 3 times too large."}, "notes": ["The gradients are for atoms at rest. Vzz is the tensor's principal value of largest size. A coupling is the size of eQVzz/h, for the isotope's tabulated quadrupole moment Q (Stone, IAEA, INDC(NDS)-0833, 2021). A site's number counts its element's sites in the structure's order.", "The gradients are those of the magnetic state, whose order, uneven filling of the orbitals or slight distortion can give a site a gradient or an asymmetry that the structure's symmetry forbids. Where it makes a site's atoms differ, the largest is given. An NQR line leaves out the hyperfine field of that order, which would split it."], "caution": "Some of these results are doubtful; see the notes after them.", "structure": {"cell": {"a": 3.527, "c": 14.128}, "sites": [["Ni", "1a", 0, 0, 0], ["Ni", "1b", 0, 0, 0.5], ["Ni", "2g", 0, 0, 0.2506], ["Ni", "4i", 0, 0.5, 0.1249], ["Ni", "4i", 0, 0.5, 0.375], ["Al", "1c", 0.5, 0.5, 0], ["Al", "2h", 0.5, 0.5, 0.2492], ["Ge", "1d", 0.5, 0.5, 0.5]], "relaxed_in": "r²SCAN", "starting_structure": "a calculated one from the Alexandria database"}, "values": {"sites": {"Ni1": {"Vzz_1e21_V_per_m2": -1.62, "asymmetry": 0.0, "isotope": "61Ni", "quadrupole_coupling_size_MHz": 6.34, "highest_NQR_line_MHz": 3.17}, "Ni2": {"Vzz_1e21_V_per_m2": -4.12, "asymmetry": 0.0, "isotope": "61Ni", "quadrupole_coupling_size_MHz": 16.1, "highest_NQR_line_MHz": 8.07}, "Ni3": {"Vzz_1e21_V_per_m2": -1.67, "asymmetry": 0.0, "isotope": "61Ni", "quadrupole_coupling_size_MHz": 6.54, "highest_NQR_line_MHz": 3.27}, "Ni4": {"Vzz_1e21_V_per_m2": -1.41, "asymmetry": 0.05, "isotope": "61Ni", "quadrupole_coupling_size_MHz": 5.54, "highest_NQR_line_MHz": 2.77}, "Ni5": {"Vzz_1e21_V_per_m2": -3.14, "asymmetry": 0.09, "isotope": "61Ni", "quadrupole_coupling_size_MHz": 12.3, "highest_NQR_line_MHz": 6.17}, "Al1": {"Vzz_1e21_V_per_m2": -0.04}, "Al2": {"Vzz_1e21_V_per_m2": -0.01}, "Ge": {"Vzz_1e21_V_per_m2": 0.84, "asymmetry": 0.0, "isotope": "73Ge", "quadrupole_coupling_size_MHz": 4.0, "highest_NQR_line_MHz": 0.667}}}, "ground_state": {"method": "r²SCAN", "program": "our DFT code", "energy_above_hull_meV_per_atom": 1, "magnetic_order": "ferromagnetic"}, "notes_on_the_results": {"notes": ["At Al1, a coarser mesh of k-points changes the gradient by 13%.", "At Al2, a coarser mesh of k-points changes the gradient by 43%.", "By Löwdin's projections, Al1's p orbital along the axis of Vzz holds 0.84 electrons, and the two across it 0.84 each on average; Al2's p orbital along the axis of Vzz holds 0.84 electrons, and the two across it 0.84 each on average. These counts move charge from anions to cations, so they compare only between sites with like neighbours, and to about 0.03 electron. In our tests an imbalance of under 0.2 electron followed the gradient poorly.", "The gradient at Ni1, Ni2, Ni3, Ni4 and Ni5 is less sure than the known error says. In our repeats of gradients over 0.3 × 10²¹ V/m² that passed our other checks, our DFT code's and VASP's sizes differed by over a quarter at 17 of 48 sites of Ni and 12 of 44 of Ir, against 4% of all others.", "At Ni1, Ni2, Ni3, Ni4, Ni5 and Ge, a coarser mesh of k-points may change the gradient by up to a quarter, or by 0.04 × 10²¹ V/m² where it is small.", "At Al1 the asymmetry comes out as 0.00, with Vzz along c, and 27Al's coupling and highest NQR line as 0.139 and 0.042 MHz. Only Vzz is given as a value, and it shows only that the gradient is near zero, since in a metal so small a one may be mostly the k-mesh's noise.", "At Al2 the asymmetry comes out as 0.00, with Vzz along c, and 27Al's coupling and highest NQR line as 0.051 and 0.015 MHz. Only Vzz is given as a value, and it shows only that the gradient is near zero, since in a metal so small a one may be mostly the k-mesh's noise.", "The remaining notes are on the crystal's structure and ground state.", "DFT often gives a metal weak moments that the real one lacks, so this one's may not be real."]}, "run_times": {"this_property": ["Our DFT code, r²SCAN single point with electric field gradients, 2 runs (16 atoms, spin-polarised): 38 s (512 k-points) and 73 s (1,014 k-points) on 16 vCPUs (AMD EPYC).", "Our DFT code, r²SCAN single point (16 atoms, 1,176 k-points, spin-polarised): 2.1 min on 16 vCPUs (AMD EPYC).", "Together these used 63 vCPU-minutes."]}}